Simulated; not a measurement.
{"formula": "C6H22Cl4N2Sn", "space_group": "P-1", "property": "band gap under pressure", "method": {"name": "r²SCAN+rVV10, from cells of slightly less and more volume with the shape and atoms relaxed, at 0 K", "program": "dft", "known_error": "In our tests of r²SCAN on nine mostly stiff crystals without moments, the gap's dE/d ln V was on average 1.0 eV from the measured one and its dE/dP 7 meV per GPa, though a soft crystal's error per GPa can be many times that."}, "notes": ["Its molecules, chains or layers are only weakly bound to one another, so the modulus, and any slope per GPa, is rough.", "The slopes leave out spin–orbit coupling, which can change them.", "The remaining notes are on the crystal's structure and ground state.", "In a crystal of molecules, the gap in r²SCAN+rVV10 was typically 35 to 45% narrower than by G₀W₀ in our tests."], "structure": {"cell": {"a": 6.559, "b": 7.226, "c": 8.123, "alpha": 108.54, "beta": 98.49, "gamma": 93.7}, "sites": [["N", "2i", 0.2427, 0.6505, 0.2988], ["H", "2i", 0.0637, 0.731, 0.5003], ["H", "2i", 0.1202, 0.5585, 0.2089], ["H", "2i", 0.1979, 0.5216, 0.4902], ["H", "2i", 0.2013, 0.2808, 0.9135], ["H", "2i", 0.2186, 0.0443, 0.7602], ["H", "2i", 0.2417, 0.7875, 0.2836], ["H", "2i", 0.338, 0.7618, 0.5739], ["H", "2i", 0.3833, 0.1276, 0.9724], ["H", "2i", 0.4359, 0.4255, 0.2683], ["H", "2i", 0.4325, 0.3297, 0.6423], ["H", "2i", 0.4569, 0.5709, 0.1289], ["Sn", "1a", 0, 0, 0], ["C", "2i", 0.2077, 0.6677, 0.479], ["C", "2i", 0.2312, 0.1303, 0.8989], ["C", "2i", 0.4407, 0.5732, 0.2606], ["Cl", "2i", 0.1552, 0.6646, 0.8915], ["Cl", "2i", 0.2469, 0.0914, 0.3097]], "relaxed_in": "r²SCAN+rVV10", "starting_structure": "a measured one from the Crystallography Open Database"}, "values": {"gap_slope_with_pressure_meV_per_GPa": 75.9, "gap_slope_with_log_volume_eV": -1.06, "least_direct_gap_slope_with_log_volume_eV": -1.11, "hydrostatic_bulk_modulus_GPa": 13.9}, "ground_state": {"method": "r²SCAN+rVV10", "program": "dft", "energy_above_hull_meV_per_atom": 75, "band_gap_eV": 4.91, "band_gap_with_spin_orbit_eV": 4.91, "magnetic_order": "none"}, "notes_on_the_results": {"notes": ["With 2% less and more volume (steps of 0.02 in ln V), and the shape and atoms relaxed, the pressure changes by +0.30 and −0.26 GPa, which is a bulk modulus of 13.9 GPa. Each 1% of volume changes a by 0.45%, b by 0.16% and c by 0.44%, and the angles too.", "The r²SCAN+rVV10 gap changes by +22 meV when squeezed and by −21 meV when stretched, so dE/d ln V is −1.06 eV and dE/dP is 75.9 meV per GPa.", "The least direct gap changes by +23 meV when squeezed and by −22 meV when stretched, so its dE/d ln V is −1.11 eV and its dE/dP is 80.1 meV per GPa.", "The remaining notes are on the crystal's structure and ground state.", "Its volume ends 6% smaller than in the measured structure from which it began. The calculation leaves out thermal and zero-point expansion."]}, "run_times": {"this_property": ["r²SCAN+rVV10 relaxation in a fixed cell, 11 runs (35 atoms, 120 k-points): from 11 s (3 steps) to 53 s (7 steps) on 16 vCPUs, summing to 6.0 min.", "r²SCAN+rVV10 single point with band energies, 3 runs (35 atoms, 30 k-points, bands at 78 k-points): 6 s each on 16 vCPUs (AMD EPYC), summing to 18 s.", "Together these used 1.7 vCPU-hours."]}}